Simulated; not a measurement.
{"formula": "Sc5CoIn2", "space_group": "Pbam", "property": "electric field gradients and quadrupole couplings", "method": {"name": "r²SCAN", "program": "dft", "known_error": "In our tests on 74 crystals, none a known magnet or with a U, 83 quadrupole couplings lay typically 10% from the measured ones, but small ones can be far off, and in four salts with nearly degenerate d orbitals Fe's Mössbauer splittings were mostly 1.6 to 3 times too large."}, "notes": ["The gradients are for atoms at rest. Vzz is the tensor's principal value of largest size. A coupling is the size of eQVzz/h, for the isotope's tabulated quadrupole moment Q (Stone, IAEA, INDC(NDS)-0833, 2021). A site's number counts its element's sites in the structure's order.", "Spin–orbit coupling is left out, which can move the gradients at and beside In. In our tests it moved some heavy elements' by next to nothing, and Bi's in Bi₂Se₃ by over half.", "The gradients are those of the magnetic state, whose order, uneven filling of the orbitals or slight distortion can give a site a gradient or an asymmetry that the structure's symmetry forbids. Where it makes a site's atoms differ, the largest is given. An NQR line leaves out the hyperfine field of that order, which would split it.", "The remaining notes are on the crystal's structure and ground state.", "r²SCAN puts the magnetic metals Cr, Fe and Co too low in energy beside many of their compounds, so one that has been made can seem unstable, most of all where that element is among its competing phases.", "r²SCAN can give a metal moments that are too large, or that the real one lacks, and can choose the wrong order."], "caution": "Some of these results are doubtful; see the notes after them.", "values": {"sites": {"Sc1": {"Vzz_1e21_V_per_m2": -1.18, "asymmetry": 0.05, "isotope": "45Sc", "quadrupole_coupling_size_MHz": 6.26, "highest_NQR_line_MHz": 1.34}, "Sc2": {"Vzz_1e21_V_per_m2": 0.8, "asymmetry": 0.97, "isotope": "45Sc", "quadrupole_coupling_size_MHz": 4.25, "highest_NQR_line_MHz": 0.818}, "Sc3": {"Vzz_1e21_V_per_m2": -1.44, "asymmetry": 0.98, "isotope": "45Sc", "quadrupole_coupling_size_MHz": 7.68, "highest_NQR_line_MHz": 1.48}, "Co": {"Vzz_1e21_V_per_m2": 2.77, "asymmetry": 0.55, "isotope": "59Co", "quadrupole_coupling_size_MHz": 28.1, "highest_NQR_line_MHz": 5.83}, "In": {"Vzz_1e21_V_per_m2": 9.15, "asymmetry": 0.2, "Vzz_axis": "at 74° to its shortest bond (to Sc)", "isotope": "115In", "quadrupole_coupling_size_MHz": 171, "highest_NQR_line_MHz": 28.4}}}, "structure": {"cell": {"a": 6.208, "b": 11.87, "c": 4.664}, "sites": [["Sc", "2a", 0, 0, 0], ["Sc", "4g", 0.1015, 0.2798, 0], ["Sc", "4h", 0.1704, 0.5946, 0.5], ["Co", "2c", 0, 0.5, 0], ["In", "4h", 0.143, 0.8517, 0.5]], "relaxed_in": "r²SCAN", "starting_structure": "a calculated one from the Alexandria database"}, "ground_state": {"method": "r²SCAN", "program": "dft", "energy_above_hull_meV_per_atom": 69, "magnetic_order": "antiferromagnetic", "kind_of_order_is_decided_in_this_method": false}, "notes_on_the_results": {"notes": ["By Löwdin's projections, In's p orbital along the axis of Vzz holds 0.94 electrons, and the two across it 1.02 each on average. These counts move charge from anions to cations, so they compare only between sites with like neighbours, and to about 0.03 electron. In our tests an imbalance of under 0.2 electron followed the gradient poorly.", "At Sc1, Sc2, Sc3 and Co, a coarser mesh of k-points may change the gradient by up to a quarter, or by 0.04 × 10²¹ V/m² where it is small.", "Where the asymmetry is near 1, Vzz's sign and axis say little.", "The remaining notes are on the crystal's structure and ground state.", "The magnetic order is undecided, since the lowest states are too close to rank with confidence."]}, "run_times": {"this_property": ["r²SCAN single point with electric field gradients, 2 runs (16 atoms, spin-polarised): 2.7 min (252 k-points) and 5.4 min (560 k-points) on 16 vCPUs (Intel Xeon).", "r²SCAN single point (16 atoms, 252 k-points, spin-polarised): 98 s on 16 vCPUs (AMD EPYC).", "Together these used 2.6 vCPU-hours."]}}